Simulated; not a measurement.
{"film": "amorphous In–Zn oxide (In:Zn = 1:1)", "defect": "one added H", "method": "Plane-wave PAW DFT in VASP 6.6.1, with the potentials In_d, Ga_d_GW, Zn, O and H, at 450 eV, in a periodic amorphous cell of about 72 metal atoms, made self-consistent at the one k-point (¼, ¼, ¼). Each run begins with a rough one in PBEsol, which in a charged cell gives a BRMIX warning, as it starts from neutral atoms. Every run is a single point at a structure that r²SCAN relaxed in our DFT code, in a cell that a learned potential had quenched. A defect's structure is a minimum from a search about one site. It needn't be the lowest there, nor its charge the stable one. The cell has one defect for about 100 O, and a uniform background cancels any charge. Its O are matched to the perfect film's by the least movement, which also names any vacant site, and a distance from the defect is from the nearest of that site and its H. r²SCAN and LAK are meta-GGAs, and HSE06 is a screened hybrid. A quadrupole coupling, as NMR sees it, is C_Q = eQV_zz/h, where V_zz is the largest principal value in size of the electric field gradient at the nucleus, with the atoms at rest and no spin. η is that tensor's asymmetry, from 0 to 1, and near 1 the sign of C_Q means little. Q is 2.85783 for ²H, −25.58 for ¹⁷O, 772 for ¹¹⁵In, 107 for ⁷¹Ga and 122 for ⁶⁷Zn, in mb (Pyykkö, Mol. Phys. 116, 1328, 2018), the last good to 8%. The cores are frozen, so their polarisation is left out. The atoms described are any H, any hydroxyl's O, the nearest metal to any H on metal and, where electrons are trapped, the nearby metal or pair of metals whose spheres gain most s electrons in r²SCAN. Beside an H, those must also match the metals that hold the electrons in our DFT code. If that leaves no O or no metal, the most changed one is added, which is that within 4 Å whose 1s level the defect moves most, up or down. In, Ga and Zn count as bonded to O within 2.65, 2.35 and 2.5 Å, and to H within 2.45, 2.2 and 2.25, and H to O within 1.3.", "film's_making": "The film is modelled by 7 cubic, periodic and stoichiometric cells of 162 atoms, with no surface and no hydrogen of their own. A learned potential cooled each from a melt, at 10 K/ps from 1,900 to 700 K, at no pressure. 5 more of this film's cells were dropped for beginning to crystallise. r²SCAN relaxed the cells to zero pressure, though a cube keeps a shear stress of about 1 GPa, and aged them: it put a vacancy (neutral, and +2) or a proton at each O, or a hydride beside each metal atom, relaxed, undid that and relaxed again, and kept any form that was over 0.04 eV lower with no O–O or metal–metal bond. A wider search can still find lower ones. A sputtered or ALD film isn't made so, and its structure may differ.", "known_errors": "Against PySCF's r²SCAN with all electrons in 11 small molecules, the gradients at In, Ga and Zn were on average 10 to 12% too small with the usual potentials, and 2 to 4% with semicore ones, which free the next s and p shells. With either they were about 4% too small at O, and 3% too large at H. In four cells of amorphous InGaZnO₄, semicore potentials raised In's by 10%, Ga's by 9% and Zn's by 4%. No value here is corrected for that. In five defects' cells with the usual potentials, a cutoff of 600 eV or four k-points moved an element's in r²SCAN by under 1% on average. No larger cell was tried, and no second code has repeated a film.", "lab_check": "Against seven measured couplings of Zn, Ga and O in crystalline oxides and hydroxides, r²SCAN's median miss was 20%, which misses our bar of 15%, LAK's 20% and HSE06's 18%. r²SCAN's were 20 to 26% too small at three Ga, 43% at the one Zn, and up to 17% too large at three O. With semicore potentials, which we tried afterwards, its median miss was 18%. We found none at In or H, or in a film.", "series": "Quadrupole couplings: added H atoms in amorphous In–Zn oxide (In:Zn = 1:1)", "cell": {"name": "cell 6, site 82", "atoms_with_no_defect": "In36 Zn36 O90", "side_Å": 12.78, "film's_density_g/cm³": 6.32}, "charge": "−1", "hydrogen_is": "H on metal", "atoms_within_4_Å_of_the_defect_or_described_below,_by_their_numbers_in_this_cell,_xyz_in_Å": "H 162: 0.00 0.00 0.00; Zn 50: 0.48 -0.74 1.39; In 28: 1.10 1.49 -0.56; Zn 61: -1.67 -1.40 -0.12; O 90: -2.53 0.33 -0.33; O 124: 1.60 -0.04 -2.07; O 75: -1.25 -1.50 1.90; O 86: 1.59 -2.19 0.64; O 74: -0.56 -2.19 -1.68; O 82: 0.23 2.68 0.99; O 101: -0.44 2.25 -1.83; O 146: 1.17 0.36 2.80; O 158: 2.90 0.81 0.57; In 25: -2.07 0.93 -2.27; In 3: 3.02 -1.06 -0.52; Zn 54: 0.33 -1.11 -3.09; Zn 46: -2.73 -0.32 2.55; In 33: 0.14 2.23 3.08; In 35: 1.09 -3.51 -1.10; O 150: -1.87 1.46 3.19; In 1: -0.92 3.87 -0.31", "about_this_form": ["This form came from a search for H on metal, which usually isn't the lowest at this charge: in r²SCAN a hydroxyl beside a metal–metal bond is often lower."], "nuclei": [{"nucleus": "²H of atom 162", "is": "an H on metal", "neighbours_(and_how_many_O_each_metal_has)": "Zn at 1.64 Å (3 O), In at 1.93 Å (5 O), Zn at 2.19 Å (4 O); nearest O at 2.57 and 2.62 Å", "C_Q_MHz": {"r²SCAN": 0.051, "LAK": 0.053, "HSE06": 0.053}, "η": {"r²SCAN": 0.8, "LAK": 0.81, "HSE06": 0.82}}, {"nucleus": "¹⁷O of atom 82", "is": "the most changed O within 4 Å", "neighbours_(and_how_many_O_each_metal_has)": "In at 2.10 Å (6 O), In at 2.14 Å (5 O), In at 2.15 Å (6 O)", "from_the_defect_Å": 2.86, "in_the_perfect_film": "In at 2.08 Å (5 O), In at 2.12 Å (6 O), In at 2.15 Å (6 O)", "moved_from_there_Å": 0.14, "in_the_perfect_film_in_r²SCAN": {"C_Q_MHz": 5.37, "η": 0.33}, "C_Q_MHz": {"r²SCAN": 5.3, "LAK": 4.86, "HSE06": 5.63}, "η": {"r²SCAN": 0.35, "LAK": 0.34, "HSE06": 0.36}}, {"nucleus": "⁶⁷Zn of atom 50", "is": "the nearest metal to an H on metal", "neighbours": "O at 1.92, 1.96 and 1.97 Å; H at 1.64 Å; nearest metal Zn at 2.71 Å", "from_the_defect_Å": 1.64, "in_the_perfect_film": "O at 1.88, 1.90, 1.94 and 2.18 Å; nearest metal Zn at 2.66 Å", "moved_from_there_Å": 0.69, "in_the_perfect_film_in_r²SCAN": {"C_Q_MHz": 34.5, "η": 0.42}, "C_Q_MHz": {"r²SCAN": -10.0, "LAK": -10.1, "HSE06": -10.1}, "η": {"r²SCAN": 0.76, "LAK": 0.71, "HSE06": 0.72}}], "other_atoms_within_4_Å": {"columns": "the atom (and its neighbours), its distance from the defect in Å, C_Q in MHz in the perfect film in r²SCAN, the same here in r²SCAN, LAK and HSE06, and η here in r²SCAN", "rows": ["In 28 (5 O and 1 H, was 5 O) 1.93 284 -72 -70 -77 0.56", "Zn 61 (4 O and 1 H, was 4 O) 2.19 17.5 -14.1 -14.4 -14.5 0.69", "O 90 (In2Zn) 2.57 5.09 5.21 4.88 5.44 0.10", "O 124 (In3Zn) 2.62 -2.75 2.59 2.45 2.67 0.35", "O 75 (Zn4) 2.72 2.83 2.75 2.63 2.86 0.55", "O 86 (In2Zn2) 2.78 -1.28 1.35 1.31 -1.35 0.95", "O 74 (In2Zn2) 2.82 1.80 1.78 1.70 1.84 0.72", "O 101 (In3Zn) 2.93 2.34 2.41 2.25 2.48 0.69", "O 146 (InZn3) 3.05 -1.68 -0.84 -0.73 -0.95 0.92", "O 158 (In3Zn) 3.06 1.85 -1.87 -1.80 -1.90 0.63", "In 25 (5 O) 3.21 -160 -160 -158 -170 0.90", "In 3 (6 O) 3.24 144 172 171 180 0.49", "Zn 54 (4 O) 3.30 -8.5 7.7 7.8 7.8 0.85", "Zn 46 (4 O) 3.75 34.4 35.9 36.7 36.0 0.18", "In 33 (6 O) 3.80 -77 -71 -71 -75 0.75", "In 35 (6 O) 3.84 97 79 79 84 0.52", "O 150 (InZn3) 3.97 1.61 1.73 1.72 1.72 0.90", "In 1 (6 O) 3.99 -163 -174 -174 -184 0.24"]}, "run_times": ["r²SCAN ground state, with core levels and field gradients, in VASP, 2 runs (162 to 163 atoms): 482 to 517 s each on 16 vCPUs (Intel Xeon).", "LAK ground state, with core levels and field gradients, in VASP (163 atoms): 966 s on 16 vCPUs (Intel Xeon).", "HSE06 ground state, with core levels and field gradients, in VASP (163 atoms): 3,202 s on 16 vCPUs (AMD EPYC)."]}